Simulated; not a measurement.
{"formula": "In3PO4", "space_group": "P6_3", "property": "effective masses", "method": {"name": "r²SCAN without spin–orbit coupling or phonons, as the bare bands' conductivity masses, averaged over each edge's carriers at 300 K", "program": "The DFT code and BoltzTraP2 26.3.1", "known_error": "In our tests against HSE06 with spin–orbit coupling, r²SCAN's mean masses were 8% off for the electrons of 12 semiconductors and 13% off for the holes of nine, which were mostly too light."}, "notes": ["A carrier's mass is the harmonic mean over directions.", "The distance to the next band is the least at one k-point, among the states within 0.1 eV of the edge.", "Spin–orbit coupling on its heavy atoms can change the masses markedly.", "Coordinates of k are in the reciprocal axes of the conventional cell.", "The remaining notes are on the crystal's structure and ground state.", "The gap of an oxide of Zn, Cd, In or tetravalent Sn in r²SCAN is often half the real one."], "structure": {"cell": {"a": 8.324, "c": 4.835}, "sites": [["In", "6c", 0.0871, 0.351, 0], ["P", "2b", "1/3", "2/3", 0.5107], ["O", "2b", "1/3", "2/3", 0.1896], ["O", "6c", 0.1319, 0.5513, 0.6177]], "relaxed_in": "r²SCAN", "starting_structure": "a calculated one, made by putting other elements into a structure from the Materials Project or the Crystallography Open Database and relaxing it with the learned potential PET-OMat"}, "values": {"electron_mass_mₑ": 0.5, "electron_masses_by_direction_mₑ": {"in the ab plane": 0.75, "along c": 0.3}, "electron_density_of_states_mass_mₑ": 1.7, "effective_density_of_conduction_states_at_300_K_per_cm3": 5.6e+19, "conduction_bottom_at": "near k = (0.49, 0, 0.37)", "distance_to_the_next_conduction_band_eV": 0.61, "hole_mass_mₑ": 0.57, "hole_masses_by_direction_mₑ": {"in the ab plane": 5.8, "along c": 0.2}, "hole_density_of_states_mass_mₑ": 3.7, "effective_density_of_valence_states_at_300_K_per_cm3": 1.8e+20, "valence_top_at": "near k = (0.29, 0.19, 0)", "distance_to_the_next_valence_band_eV": 0.49}, "ground_state": {"method": "r²SCAN", "program": "dft", "energy_above_hull_meV_per_atom": 51, "magnetic_order": "none"}, "run_times": {"this_property": ["r²SCAN single point with band energies, 2 runs (16 atoms, 112 k-points): 18 s (bands at 2 k-points) and 29 s (bands at 25 k-points) on 4 vCPUs (AMD EPYC).", "r²SCAN single point with band energies, 5 runs (16 atoms, 112 k-points): from 22 s (bands at 189 k-points) to 55 s (bands at 252 k-points) on 16 vCPUs, summing to 2.8 min.", "BoltzTraP2, band interpolation and Boltzmann transport (16 atoms, 3 bands, 675 irreducible k-points): 39 s on 4 vCPUs (AMD EPYC).", "Together these used 51 vCPU-minutes."]}}